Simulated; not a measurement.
{"material": "amorphous SiO₂/largely crystalline HfO₂ with an oxide layer of Ge, at 3.6×10¹⁴ cations/cm²", "family": "thinner and thicker dipole layers between amorphous silica and largely crystalline hafnia", "design": {"dopant": "Ge", "codopant": null, "share": 50, "cations": 4}, "added_cations_1e14_per_cm2": {"Ge": 3.63}, "method": "Learned potentials made this structure. NEP89 quenched the two films, and PET-MAD relaxed them, and then, with every mass set to 25 u, melted the middle of the stack at 5000 K, held it at 3200 K for 4.5 ps, cooled it to 1400 K in 9 ps and then to 100 K, and relaxed it. r²SCAN at 500 eV (PAW, Γ point, dipole correction) then relaxed it for up to 12 steps, towards 0.12 eV/Å. Atoms tagged 0 stayed where the potentials put them, and those tagged 2 moved as one body. The undoped stacks' and crystalline oxides' values were calculated beforehand in the DFT code, with the same PAW files. A threshold shift is the vacuum step of a blank, which is the same stack with a layer of HfO₂, less this stack's. The blank's layer has as many cations as this one. What HSE06 adds to the blank is taken from a blank with eight. No cell was tested for whether bonds still join the silica to the hafnia.", "check_against_measurements": "At this dose the method failed its check. With La, Al and Y, mean shifts from the blank were 0.165 V off, where predicting no shift gives 0.166, though the three came out in the measured order. From the stack with no layer, which wasn't the check's zero, they were 0.05 V off. The measured values were interpolated or scaled from other doses, and the other elements and quantities are unchecked at this one. No measured shift was compared for Ge.", "limits": "There is no silicon channel, gate metal or fixed charge, and the layer was put at the interface by hand. The potentials have no explicit long-range electrostatics. PET-MAD's energies favour large dipoles more than r²SCAN's do, so it probably exaggerates differences between layers. The slab's free faces can set its gap. The melt's height is fixed by an assumed volume for each oxide, which the added thickness mostly repeats.", "note": "This is one small glass. Its step scatters from glass to glass by 0.6 to 1.2 V, depending on the layer, so only the mean of many is a prediction. A state's shares are as the DFT code divides it among the atoms, and another division would give other shares.", "zero_of_the_shifts": "The blank only adds HfO₂ to HfO₂, which should shift nothing, yet its vacuum step lies 0.21 ± 0.05 V from that of the stack with no layer, for an unknown cause. So the zero of these shifts is unsure by about that much, and those from the blank were mostly more negative than the measured ones.", "threshold_shift_of_all_cells_V": {"mean": 0.013, "standard_error": 0.075, "cells": 125, "mean_from_the_stack_with_no_layer": 0.232}, "r2SCAN": {"vacuum_step_hafnia_less_silica_eV": -0.175, "slab_gap_eV": 3.32, "highest_filled_state_shares": {"Si": 0.0, "O": 0.94, "Hf": 0.06, "Ge": 0.0}, "lowest_empty_state_shares": {"Si": 0.07, "O": 0.58, "Hf": 0.01, "Ge": 0.34}, "threshold_shift_V": -1.649, "largest_force_left_eV_per_angstrom": 0.095, "dopants": {"Ge": {"effective_coordination_number": 3.89, "oxygen_bond_angstrom": 1.755, "share_of_its_oxygens_on_Si": 0.5, "share_of_its_oxygens_on_Hf": 0.5}}, "Si_O_Si_bridges": 40, "oxygens_on_one_Si": 16, "O_O_bonds": 0}, "structure_from_the_learned_potentials": {"cell_angstrom": [10.5, 10.5, 28.0], "elements": "Si O Si O O O O O O Si O O Si O O O Si O O O Si O O O Si O O O O O Si O Si Si Si Si Si Si O O O O O Si Si O O O Si O O Si O Si Si O O Si O Si O O O O Si O O O O O Si O O Hf O O O O O O O O Hf Hf O Hf O O Hf O O O O O O O O O Hf Hf Hf Hf Hf Hf Hf O Hf O O O O O Hf Hf Hf Hf O O O Hf O O O Hf O O O Hf O O O O O Hf Hf O O O O Hf O Hf O O Ge Ge O O O O Ge O O Ge O O", "tags": "001010011000010001111111000001010000111000110110110101100110010001101110211221221112112121212112221212111221111211212211222211222212122112121221111111111111", "positions_angstrom": [[4.132, 8.754, 6.005], [2.688, 8.373, 5.304], [5.816, 7.937, 13.336], [7.721, 10.191, 6.367], [1.549, 5.042, 15.038], [3.812, 10.216, 6.613], [1.936, 1.716, 6.124], [5.895, 1.257, 9.554], [5.886, 9.082, 9.988], [5.612, 3.394, 6.717], [0.353, 2.418, 8.214], [10.269, 0.332, 6.72], [8.254, 7.881, 8.541], [0.235, 6.642, 16.935], [8.756, 3.938, 7.976], [3.432, 5.638, 8.424], [9.342, 2.672, 8.807], [4.036, 2.983, 10.246], [9.531, 5.626, 14.802], [9.236, 3.014, 10.363], [4.971, 7.852, 10.587], [6.604, 3.506, 10.757], [8.148, 2.711, 12.67], [1.522, 6.466, 10.294], [0.407, 1.832, 6.675], [3.043, 1.366, 8.393], [9.001, 9.326, 8.524], [4.945, 4.82, 6.294], [0.233, 7.231, 5.625], [5.089, 6.968, 14.378], [9.237, 6.753, 6.063], [3.603, 7.863, 9.772], [8.638, 3.799, 6.349], [2.546, 6.866, 9.048], [3.883, 5.871, 6.869], [1.753, 7.31, 6.151], [1.275, 6.549, 11.948], [7.132, 1.51, 13.095], [1.918, 1.571, 11.015], [9.83, 2.774, 5.848], [2.514, 5.866, 5.973], [5.71, 3.415, 8.321], [7.711, 0.975, 14.524], [8.101, 3.631, 11.345], [7.04, 8.724, 6.147], [5.233, 2.044, 15.686], [0.47, 5.243, 12.56], [8.46, 1.379, 8.329], [5.585, 2.837, 9.764], [2.12, 9.918, 12.672], [4.424, 7.41, 6.893], [9.37, 6.724, 15.997], [5.634, 8.903, 5.343], [7.372, 6.562, 11.196], [0.203, 4.743, 14.103], [9.16, 6.843, 7.686], [8.917, 5.226, 5.636], [3.159, 1.66, 9.973], [8.19, 7.371, 10.06], [3.354, 1.25, 6.825], [6.888, 8.104, 7.669], [0.426, 7.89, 12.395], [7.098, 3.296, 6.052], [4.581, 2.198, 6.313], [8.854, 0.055, 7.479], [10.397, 3.173, 14.209], [3.979, 0.501, 11.083], [1.863, 7.658, 7.77], [8.212, 5.222, 11.527], [5.841, 6.471, 10.556], [2.71, 0.816, 12.284], [8.114, 7.74, 5.401], [9.172, 1.544, 22.642], [6.74, 1.604, 16.949], [8.101, 5.043, 19.109], [6.363, 1.541, 22.692], [9.173, 5.046, 22.64], [8.031, 8.533, 19.013], [1.433, 3.292, 20.881], [3.928, 8.542, 22.643], [0.997, 1.499, 16.378], [7.842, 1.427, 18.969], [3.923, 6.724, 18.605], [10.467, 10.29, 22.269], [6.491, 3.342, 17.866], [1.67, 5.03, 17.17], [3.923, 1.548, 22.638], [5.395, 5.408, 18.648], [7.8, 1.543, 21.169], [2.632, 1.816, 18.944], [3.964, 6.792, 20.684], [9.064, 8.186, 15.361], [9.178, 8.544, 22.643], [3.087, 1.744, 13.522], [5.461, 8.039, 18.384], [3.92, 5.046, 22.644], [6.362, 5.042, 22.694], [3.958, 3.299, 20.683], [4.546, 3.325, 18.498], [5.217, 6.793, 22.269], [7.616, 9.529, 15.465], [2.551, 5.044, 21.167], [8.786, 3.227, 18.497], [7.117, 6.722, 18.512], [4.555, 9.923, 18.269], [6.683, 3.293, 20.88], [10.47, 6.793, 22.265], [4.162, 4.277, 14.178], [6.257, 9.266, 14.081], [7.152, 7.317, 12.607], [0.365, 9.394, 17.919], [9.209, 3.292, 20.686], [1.81, 8.56, 16.949], [3.368, 6.016, 14.5], [7.8, 5.043, 21.169], [9.869, 1.585, 15.266], [9.212, 10.291, 20.685], [1.113, 5.043, 22.69], [10.272, 10.428, 14.083], [9.241, 10.196, 18.593], [1.112, 1.542, 22.696], [6.369, 8.544, 22.695], [6.686, 10.292, 20.877], [5.212, 3.293, 22.267], [3.288, 9.855, 16.822], [6.249, 10.027, 16.879], [6.688, 6.794, 20.882], [5.22, 10.291, 22.267], [1.436, 10.293, 20.881], [3.962, 10.29, 20.686], [3.008, 6.693, 16.709], [9.212, 6.794, 20.683], [3.256, 3.783, 17.046], [2.555, 8.544, 21.169], [2.549, 1.543, 21.17], [5.121, 1.349, 18.368], [2.554, 5.243, 19.035], [1.439, 6.795, 20.875], [7.969, 6.472, 16.796], [10.463, 3.292, 22.269], [1.606, 8.32, 14.946], [7.804, 8.543, 21.17], [1.119, 8.541, 22.692], [2.868, 8.483, 18.943], [4.479, 2.592, 14.255], [1.182, 2.034, 18.025], [8.729, 0.24, 16.682], [0.358, 3.717, 17.922], [7.092, 0.332, 11.935], [2.695, 6.509, 12.732], [5.8, 0.081, 10.813], [8.622, 2.707, 16.547], [4.781, 8.347, 12.125], [0.838, 9.126, 13.609], [10.26, 1.507, 18.876], [5.638, 2.093, 13.023]]}, "structure_after_r2SCAN": {"cell_angstrom": [10.5, 10.5, 28.0], "elements": "Si O Si O O O O O O Si O O Si O O O Si O O O Si O O O Si O O O O O Si O Si Si Si Si Si Si O O O O O Si Si O O O Si O O Si O Si Si O O Si O Si O O O O Si O O O O O Si O O Hf O O O O O O O O Hf Hf O Hf O O Hf O O O O O O O O O Hf Hf Hf Hf Hf Hf Hf O Hf O O O O O Hf Hf Hf Hf O O O Hf O O O Hf O O O Hf O O O O O Hf Hf O O O O Hf O Hf O O Ge Ge O O O O Ge O O Ge O O", "tags": "001010011000010001111111000001010000111000110110110101100110010001101110211221221112112121212112221212111221111211212211222211222212122112121221111111111111", "positions_angstrom": [[4.132, 8.754, 6.005], [2.688, 8.373, 5.304], [5.841, 7.876, 13.303], [7.721, 10.191, 6.367], [1.707, 4.71, 14.779], [3.812, 10.216, 6.613], [1.936, 1.716, 6.124], [5.87, 1.244, 9.554], [5.854, 9.074, 9.951], [5.612, 3.394, 6.717], [0.353, 2.418, 8.214], [10.269, 0.332, 6.72], [8.254, 7.881, 8.541], [0.385, 6.256, 16.668], [8.756, 3.938, 7.976], [3.432, 5.638, 8.424], [9.342, 2.672, 8.807], [4.025, 2.951, 10.259], [9.666, 5.196, 14.568], [9.225, 2.982, 10.362], [4.971, 7.841, 10.572], [6.59, 3.508, 10.738], [8.1, 2.696, 12.651], [1.494, 6.362, 10.184], [0.407, 1.832, 6.675], [3.043, 1.366, 8.393], [9.001, 9.326, 8.524], [4.945, 4.82, 6.294], [0.233, 7.231, 5.625], [5.134, 6.839, 14.278], [9.237, 6.753, 6.063], [3.577, 7.853, 9.801], [8.638, 3.799, 6.349], [2.546, 6.866, 9.048], [3.883, 5.871, 6.869], [1.753, 7.31, 6.151], [1.309, 6.342, 11.824], [7.185, 1.393, 12.991], [1.892, 1.53, 10.981], [9.83, 2.774, 5.848], [2.514, 5.866, 5.973], [5.71, 3.415, 8.321], [7.799, 0.856, 14.392], [8.084, 3.611, 11.328], [7.04, 8.724, 6.147], [5.369, 1.87, 15.518], [0.591, 4.96, 12.332], [8.46, 1.379, 8.329], [5.567, 2.823, 9.761], [1.882, 9.849, 12.554], [4.424, 7.41, 6.893], [9.554, 6.352, 15.712], [5.634, 8.903, 5.343], [7.38, 6.529, 11.157], [0.375, 4.39, 13.85], [9.16, 6.843, 7.686], [8.917, 5.226, 5.636], [3.155, 1.627, 9.978], [8.196, 7.366, 10.048], [3.354, 1.25, 6.825], [6.888, 8.104, 7.669], [0.384, 7.614, 12.288], [7.098, 3.296, 6.052], [4.581, 2.198, 6.313], [8.854, 0.055, 7.479], [10.614, 2.811, 13.852], [3.932, 0.409, 11.037], [1.863, 7.658, 7.77], [8.232, 5.198, 11.474], [5.846, 6.462, 10.519], [2.627, 0.686, 12.224], [8.114, 7.74, 5.401], [9.425, 1.22, 22.351], [6.97, 1.297, 16.646], [8.339, 4.745, 18.814], [6.616, 1.218, 22.401], [9.426, 4.722, 22.349], [8.263, 8.202, 18.727], [1.686, 2.969, 20.59], [4.181, 8.219, 22.352], [1.209, 1.203, 16.086], [8.075, 1.097, 18.687], [4.143, 6.408, 18.324], [10.72, 9.967, 21.978], [6.761, 3.024, 17.606], [1.846, 4.718, 16.937], [4.176, 1.225, 22.347], [5.597, 5.073, 18.336], [8.054, 1.22, 20.878], [2.867, 1.528, 18.641], [4.217, 6.468, 20.392], [9.348, 7.795, 14.994], [9.432, 8.221, 22.352], [3.101, 1.536, 13.486], [5.686, 7.698, 18.088], [4.173, 4.723, 22.353], [6.615, 4.718, 22.403], [4.211, 2.976, 20.392], [4.774, 3.018, 18.171], [5.47, 6.469, 21.978], [8.022, 9.285, 15.09], [2.805, 4.72, 20.876], [8.987, 2.918, 18.251], [7.336, 6.407, 18.227], [4.869, 9.617, 17.935], [6.936, 2.97, 20.589], [10.723, 6.469, 21.974], [4.329, 4.088, 13.898], [6.365, 9.173, 14.033], [7.179, 7.265, 12.569], [0.568, 9.098, 17.624], [9.462, 2.968, 20.395], [2.07, 8.32, 16.72], [3.47, 5.789, 14.299], [8.053, 4.72, 20.878], [10.047, 1.348, 15.057], [9.465, 9.968, 20.394], [1.367, 4.72, 22.4], [10.002, 10.032, 13.931], [9.435, 9.88, 18.325], [1.366, 1.218, 22.405], [6.622, 8.221, 22.404], [6.94, 9.968, 20.586], [5.466, 2.97, 21.976], [3.554, 9.589, 16.53], [6.58, 9.731, 16.634], [6.941, 6.471, 20.592], [5.473, 9.968, 21.976], [1.689, 9.97, 20.59], [4.216, 9.966, 20.395], [3.156, 6.405, 16.433], [9.466, 6.471, 20.392], [3.453, 3.499, 16.72], [2.808, 8.221, 20.878], [2.802, 1.22, 20.879], [5.364, 1.042, 18.084], [2.78, 4.919, 18.747], [1.692, 6.471, 20.584], [8.132, 6.2, 16.483], [10.716, 2.968, 21.978], [1.718, 8.127, 14.737], [8.058, 8.22, 20.879], [1.373, 8.218, 22.401], [3.097, 8.169, 18.643], [4.528, 2.394, 14.131], [1.4, 1.712, 17.753], [8.963, -0.038, 16.414], [0.572, 3.382, 17.665], [7.216, 0.241, 11.803], [2.752, 6.354, 12.561], [5.794, 0.062, 10.812], [8.874, 2.433, 16.283], [4.8, 8.331, 12.114], [0.741, 8.841, 13.499], [10.496, 1.164, 18.602], [5.634, 1.81, 12.862]]}, "run_times": ["melt and quench of 2 cells with the learned potential PET-MAD, 64 runs (156 atoms): 2,518 to 5,607 s each on 4 vCPUs (AMD EPYC, Intel Xeon).", "r²SCAN relaxation, 128 runs (156 atoms): 89 to 1,239 s each on 16 vCPUs (AMD EPYC, Intel Xeon).", "HSE06 single point, 3 runs (156 atoms): 444 to 1,556 s each on 16 vCPUs (AMD EPYC, Intel Xeon)."]}